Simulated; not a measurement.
{"formula": "Sr3LaSe4", "space_group": "Cmmm", "property": "relaxed structure and formation energy", "method": {"name": "r²SCAN+rVV10", "program": "dft"}, "notes": ["A learned potential took the relaxation's first steps, and DFT finished it. No distortion of lower symmetry was looked for, except any that an order of spins or orbitals brings, so the crystal may be unstable against one.", "The hull is built from a list of measured and predicted phases of these elements, in the same method. Most of those were relaxed by a learned potential and then loosely by DFT, which in a few left the potential's cell as it was.", "The states at the Fermi level are averaged over about 0.1 eV.", "A label such as Sr1 counts that element's sites, in the structure's order.", "The formation energy is relative to fcc Sr (ferromagnetic in r²SCAN+rVV10, unlike the real metal; the moments lower that metal by about 8 meV per Sr atom), double hcp La and trigonal Se.", "Our list of phases has no other structure of this formula, so none was compared."], "structure": {"cell": {"a": 8.766, "b": 12.374, "c": 4.359}, "sites": [["Sr", "2a", 0, 0, 0], ["Sr", "4f", 0.25, 0.25, 0.5], ["La", "2b", 0.5, 0, 0], ["Se", "4h", 0.2534, 0, 0.5], ["Se", "4i", 0, 0.2528, 0]], "relaxed_in": "r²SCAN+rVV10", "before_relaxation": {"source": "a calculated one from the Alexandria database", "space_group": "Cmmm", "cell": {"a": 8.828, "b": 12.462, "c": 4.394}, "sites": [["Sr", "2a", 0, 0, 0], ["Sr", "4f", 0.25, 0.25, 0.5], ["La", "2b", 0.5, 0, 0], ["Se", "4h", 0.255, 0, 0.5], ["Se", "4i", 0, 0.2535, 0]]}}, "values": {"formation_energy_eV_per_atom": -2.322, "energy_above_hull_meV_per_atom": 38, "cohesive_energy_eV_per_atom": 4.93, "band_gap_eV": 0.0, "states_at_fermi_level_per_eV_per_atom": 0.27, "unenhanced_sommerfeld_coefficient_mJ_per_K2_per_mol_of_atoms": 0.65, "density_g_per_cm3": 5.04, "volume_Å3_per_atom": 29.55, "magnetic_order": "none", "dimensions_of_bonding": 3, "is_polar": false, "nearest_neighbours_Å": {"La–Se": 3.06, "Sr–Se": 3.09}, "neighbours": {"Sr1": "6 Se (4 at 3.11 and 2 at 3.13 Å) [SrSe₆ octahedron]", "Sr2": "6 Se at 3.09 Å [SrSe₆ octahedron]", "La": "6 Se (2 at 3.06 and 4 at 3.07 Å) [LaSe₆ octahedron]", "Se1": "2 La at 3.07 Å and 4 Sr (2 at 3.09 and 2 at 3.11 Å)", "Se2": "1 La at 3.06 Å and 5 Sr (4 at 3.09 and 1 at 3.13 Å)"}, "lowest_mixture_of_other_formulas": [{"formula": "SrSe", "space_group": "Fm-3m", "share_of_atoms": 0.75, "formation_energy_eV_per_atom": -2.388, "structure_is_from": "the Materials Project"}, {"formula": "LaSe", "space_group": "Fm-3m", "share_of_atoms": 0.25, "formation_energy_eV_per_atom": -2.274, "structure_is_from": "the Materials Project"}], "energy_above_that_mixture_meV_per_atom": 38}, "notes_on_the_results": {"notes": ["Through its 6 Se, Sr1 shares edges with 10 Sr and 2 La, and corners with 6 La. Through its 6 Se, Sr2 shares edges with 8 Sr and 4 La, and corners with 6 Sr (Sr–Se–Sr 179°). Through its 6 Se, La shares edges with 10 Sr and 2 La, and corners with 6 Sr.", "No lower state came from starting with parallel or opposed spins."], "on_the_method": {"known_error": "On compounds with a large volume per atom in our tests, it missed measured formation enthalpies by 0.06 eV per atom and volumes by 1.7% on average. Its competing phases and elements may have used any of our builds. Put on one zero, their energies agreed within 0.13 meV per atom in nine of ten, but about one magnetic run in fifty ended in another state."}}, "run_times": {"relaxation_and_ground_state": ["The learned potential PET-MAD, first guess at the structure, which DFT may not use (8 atoms): 16 s on 4 vCPUs (AMD EPYC).", "r²SCAN+rVV10 single point, 5 runs (8 atoms): from 12 s (128 k-points, light settings) to 30 s (128 k-points, spin-polarised, light settings) on 4 vCPUs (Intel Xeon), summing to 1.8 min.", "r²SCAN+rVV10 single point, 5 runs: from 5 s (8 atoms, 384 k-points) to 17 s (16 atoms, 64 k-points, spin-polarised, light settings) on 16 vCPUs, summing to 44 s.", "r²SCAN+rVV10 relaxation (8 atoms, 144 k-points, 4 steps): 6 s on 16 vCPUs (AMD EPYC).", "r²SCAN+rVV10 single point with band energies (8 atoms, 224 k-points, bands at 166 k-points): 15 s on 16 vCPUs (Intel Xeon).", "Together these used 26 vCPU-minutes."]}}